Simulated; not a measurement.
{"formula": "Ni3Sn4", "space_group": "C2/m", "property": "the elastic constants, and the bulk, shear and Young's moduli", "method": {"name": "small strains, starting from the crystal as relaxed in RPBE", "program": "our DFT code", "run_in": "RPBE", "as_run": ["Our DFT code strained the relaxed crystal, in RPBE."], "in_general": "The cell is strained slightly along each independent direction, its atoms are relaxed, and the elastic constants are read from the stresses, in the ground state's own method and magnetic order. The moduli are Hill's means for a dense polycrystal at 0 K. They say how a perfect crystal gives at first, and nothing of when it yields or breaks. Our DFT code, VASP or ABINIT gives the forces and stresses, and our own scripts fit the constants to them. Outside our DFT code they also relax the atoms, and they correct VASP's stress for its cutoff."}, "notes": ["Our DFT code strained the relaxed crystal, in RPBE."], "structure": {"cell": {"a": 12.414, "b": 4.138, "c": 5.321, "beta": 105.03}, "sites": [["Ni", "2a", 0, 0, 0], ["Ni", "4i", 0.2161, 0, 0.3364], ["Sn", "4i", 0.1717, 0, 0.8124], ["Sn", "4i", 0.4277, 0, 0.6875]], "relaxed_in": "RPBE", "starting_structure": "a measured one from the Crystallography Open Database"}, "values": {"bulk_modulus_in_GPa": 90, "shear_modulus_in_GPa": 44, "Young's_modulus_in_GPa": 113}, "notes_on_the_results": {"notes": ["Elastic constants in GPa (atoms relaxed under strains of about 2%, x along a and y in the plane of a and b): C₁₁ = 160, C₁₂ = 57.9, C₁₃ = 54.7, C₂₂ = 138, C₂₃ = 72.5, C₃₃ = 147, C₄₄ = 56.0, C₅₅ = 44.3, C₆₆ = 41.7, C₁₅ = −20.5, C₂₅ = 5.7, C₃₅ = −4.9, C₄₆ = 7.9.", "A polycrystal, by Hill's mean: bulk modulus 90.0 GPa, shear modulus 44.0 GPa, Young's modulus 113 GPa, Poisson's ratio 0.29."]}, "run_times": {"this_calculation": ["Our DFT code, RPBE relaxation in a fixed cell for the elastic constants, 8 runs (7 atoms, 3,328 k-points): from 75 s to 5.2 min (both of those: 5 steps) on 16 vCPUs, summing to 23 min."]}}